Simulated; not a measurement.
{"formula": "YTa3O9", "space_group": "Pnma", "property": "orbital make-up of the electronic states", "method": {"name": "r²SCAN, with Löwdin's projections of the states", "program": "our DFT code", "known_error": "In our tests on 61 crystals, our DFT code and VASP agreed within 0.05 eV on a centre and 1 point on a share nine times in ten, but another choice of orbitals often changes a share by 10 to 60% of itself, and typically moves a centre by 0.1 eV, or by 0.3 for an early metal's d and 0.7 for a metal's p."}, "notes": ["Our DFT code projects the states on free atoms' orbitals, made orthogonal by Löwdin's method, and our own script averages over energy, so counts and shares are approximate.", "A shell's centre is the mean energy of the middle 80% of its filled states, over all its element's atoms, and its marks are the means around their 10% and 90% points. Its count includes its share of the bonds, so a formally empty shell has one too.", "What a shell has below the lowest energy that is counted, as in the 2s bands of N, O and F, is left out, so its count can be short.", "Energies are from the valence-band top, and states are counted down to −12 eV. A shell may have gaps between its marks, so its centre is a mean and needn't be a level. Weight in a distant band can pull a mark far out, and the centre too.", "The shares of the highest filled and the lowest empty state are means over any states that are degenerate with them. Those within 0.3 eV can differ, since a flatter band nearby can outweigh that state.", "The rest of the states lies in shells that aren't named, such as most elements' outer s, or in no orbital, as between the atoms. Most metals' empty p shells aren't projected on, so their neighbours' counts and shares take in part of that weight.", "The d shell of Y is wide enough to take in part of the neighbours' states, so its weight in the filled states can be too high.", "These states are calculated without spin–orbit coupling, which would split Ta 5d.", "The remaining notes are on the crystal's structure and ground state.", "In a wide-gap oxide of Ti, V, Nb, Ta, Mo or W, the gap in r²SCAN is typically 0 to 15% below the measured edge of absorption, by our tests."], "caution": "The crystal's structure or ground state is in some doubt; see the notes after the results.", "structure": {"cell": {"a": 6.412, "b": 7.572, "c": 12.471}, "sites": [["Y", "4c", 0.0576, 0.25, 0.4671], ["Ta", "4a", 0, 0, 0], ["Ta", "8d", 0.1999, 0.0025, 0.7125], ["O", "4c", 0.1567, 0.25, 0.6678], ["O", "4c", 0.3009, 0.25, 0.1923], ["O", "4c", 0.4267, 0.25, 0.4719], ["O", "8d", 0.0115, 0.0465, 0.8427], ["O", "8d", 0.1088, 0.0375, 0.3316], ["O", "8d", 0.2043, 0.5311, 0.536]], "relaxed_in": "r²SCAN", "starting_structure": "a calculated one from the Alexandria database"}, "values": {"filled_shells": {"Y 4d": {"electrons_per_atom": 1.1, "centre_eV": -3.21, "lower_mark_eV": -5.3, "upper_mark_eV": -1.3}, "Ta 5d": {"electrons_per_atom": 2.3, "centre_eV": -4.26, "lower_mark_eV": -5.8, "upper_mark_eV": -2.0}, "O 2p": {"electrons_per_atom": 4.9, "centre_eV": -2.79, "lower_mark_eV": -5.3, "upper_mark_eV": -0.9}}, "shares_within_0.3_eV_of_the_valence_band_top_percent": {"O 2p": 96, "Ta 5d": 2, "the rest": 2}, "shares_within_0.3_eV_of_the_conduction_band_bottom_percent": {"Ta 5d": 90, "O 2p": 8, "Y 4d": 1, "the rest": 2}, "shares_of_the_highest_filled_state_percent": {"O 2p": 97, "Ta 5d": 1, "the rest": 1}, "shares_of_the_lowest_empty_state_percent": {"Ta 5d": 94, "O 2p": 5, "the rest": 1}}, "ground_state": {"method": "r²SCAN", "program": "our DFT code", "energy_above_hull_meV_per_atom": 13, "magnetic_order": "none"}, "notes_on_the_results": {"notes": ["The remaining notes are on the crystal's structure and ground state.", "Another structure of this formula, one from the Materials Project in space group P2_1/m, lies 12 meV per atom below the crystal."]}, "run_times": {"this_property": ["Our DFT code, r²SCAN single point with density of states (52 atoms, 48 k-points, 360-point k-mesh for the density of states): 2.1 min on 16 vCPUs (AMD EPYC)."]}}